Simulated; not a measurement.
{"formula": "Rh4Pt3", "space_group": "Imm2", "property": "relaxed structure and formation energy", "method": {"name": "r²SCAN", "program": "dft", "known_error": "On alloys and other crystals with few anions or none in our tests, it missed measured formation enthalpies by 0.05 eV per atom and volumes by 1.5% on average. Its competing phases and elements may have used any of our builds. Put on one zero, their energies agreed within 0.13 meV per atom in nine of ten, but about one magnetic run in fifty ended in another state."}, "notes": ["A learned potential took the relaxation's first steps, and DFT finished it. No distortion of lower symmetry was looked for, except any that an order of spins or orbitals brings, so the crystal may be unstable against one.", "The values with spin–orbit coupling rest on a further run, with no atom moved and the spins started along c. All the others leave it out.", "The hull is built from a list of measured and predicted phases of these elements, in the same method. Most of those were relaxed by a learned potential and then loosely by DFT, which in a few left the potential's cell as it was.", "In our tests the cohesive energies of 22 transition metals missed by 0.4 eV per atom on average, and a compound carries its elements' errors in proportion.", "The states at the Fermi level are averaged over about 0.1 eV.", "A label such as Rh1 counts that element's sites, in the structure's order.", "The formation energy is relative to fcc Rh and fcc Pt.", "Our list of phases has no other structure of this formula, so none was compared."], "caution": "Some of these results are doubtful; see the notes after them.", "values": {"formation_energy_eV_per_atom": -0.016, "energy_above_hull_meV_per_atom": 11, "cohesive_energy_eV_per_atom": 5.56, "band_gap_eV": 0.0, "states_at_fermi_level_per_eV_per_atom": 1.49, "unenhanced_sommerfeld_coefficient_mJ_per_K2_per_mol_of_atoms": 3.51, "density_g_per_cm3": 16.42, "volume_Å3_per_atom": 14.4, "magnetic_order": "antiferromagnetic", "kind_of_order_is_decided_in_this_method": false, "net_moment_μB_per_formula_unit": 0.0, "formation_energy_with_spin_orbit_eV_per_atom": -0.02, "band_gap_with_spin_orbit_eV": 0.0, "states_at_fermi_level_with_spin_orbit_per_eV_per_atom": 1.51, "dimensions_of_bonding": 3, "is_polar": true, "nearest_neighbours_Å": {"Rh–Rh": 2.63, "Rh–Pt": 2.7, "Pt–Pt": 2.73}, "neighbours": {"Rh1": "7 Rh (1 at 2.63, 4 at 2.70 and 2 at 2.73 Å) and 5 Pt (4 at 2.74 and 1 at 2.82 Å) [cuboctahedron]", "Rh2": "8 Rh at 2.63 to 2.75 Å and 4 Pt at 2.73 Å [cuboctahedron]", "Rh3": "3 Rh (2 at 2.73 and 1 at 2.75 Å) and 9 Pt (4 at 2.73, 4 at 2.74 and 1 at 2.82 Å) [cuboctahedron]", "Rh4": "2 Pt at 2.70 Å and 10 Rh (8 at 2.70 and 2 at 2.73 Å) [cuboctahedron]", "Pt1": "6 Rh (1 at 2.70, 4 at 2.74 and 1 at 2.82 Å) and 6 Pt (2 at 2.73 and 4 at 2.76 Å) [cuboctahedron]", "Pt2": "9 Rh (1 at 2.70 and 8 at 2.73 Å) and 3 Pt (2 at 2.73 and 1 at 2.76 Å) [cuboctahedron]", "Pt3": "7 Pt (2 at 2.73 and 5 at 2.76 Å) and 5 Rh (4 at 2.74 and 1 at 2.82 Å) [cuboctahedron]"}, "lowest_mixture_of_other_formulas": [{"formula": "RhPt", "space_group": "I4_1/amd", "share_of_atoms": 0.714, "formation_energy_eV_per_atom": -0.029, "structure_is_from": "Alexandria"}, {"formula": "Rh3Pt", "space_group": "I4/mmm", "share_of_atoms": 0.286, "formation_energy_eV_per_atom": -0.023, "structure_is_from": "the Materials Project"}], "energy_above_that_mixture_meV_per_atom": 11}, "structure": {"cell": {"a": 2.728, "b": 3.853, "c": 19.176}, "sites": [["Rh", "2a", 0, 0, 0], ["Rh", "2a", 0, 0, 0.1372], ["Rh", "2a", 0, 0, 0.2805], ["Rh", "2a", 0, 0, 0.5684], ["Pt", "2a", 0, 0, 0.4278], ["Pt", "2a", 0, 0, 0.7089], ["Pt", "2a", 0, 0, 0.8529]], "relaxed_in": "r²SCAN", "before_relaxation": {"source": "a calculated one from the Alexandria database", "space_group": "Imm2", "cell": {"a": 2.755, "b": 3.891, "c": 19.338}, "sites": [["Rh", "2a", 0, 0, 0], ["Rh", "2a", 0, 0, 0.1379], ["Rh", "2a", 0, 0, 0.2811], ["Rh", "2a", 0, 0, 0.5686], ["Pt", "2a", 0, 0, 0.4277], ["Pt", "2a", 0, 0, 0.7095], ["Pt", "2a", 0, 0, 0.8534]]}}, "notes_on_the_results": {"notes": ["The relaxed crystal is itself among the listed phases, one from Alexandria.", "The magnetic order is undecided, since the lowest states are too close to rank with confidence. DFT often gives a metal weak moments that the real one lacks, so this one's may not be real.", "The moments vanish in a run with spin–orbit coupling, so the magnetic order that is given may exist only without it."]}, "run_times": {"relaxation_and_ground_state": ["The learned potential PET-MAD, first guess at the structure, which DFT may not use (7 atoms): 11 s on 4 vCPUs (AMD EPYC).", "r²SCAN single point, 6 runs (7 atoms): from 16 s (405 k-points, light settings) to 45 s (405 k-points, spin-polarised, light settings) on 4 vCPUs (AMD EPYC), summing to 3.2 min.", "r²SCAN single point, 6 runs (spin-polarised): from 19 s (7 atoms, 800 k-points, light settings) to 2.0 min (28 atoms, 200 k-points, light settings) on 16 vCPUs, summing to 4.5 min.", "r²SCAN relaxation, 3 runs (7 atoms): from 19 s (1,152 k-points, 4 steps) to 26 s (384 k-points, spin-polarised, 5 steps) on 16 vCPUs (AMD EPYC), summing to 67 s.", "r²SCAN single point, 3 runs (14 atoms, 196 k-points, spin-polarised, light settings): 55 to 91 s each on 16 vCPUs (AMD EPYC), summing to 3.8 min.", "r²SCAN single point with band energies (14 atoms, 576 k-points, bands at 240 k-points, spin-polarised): 92 s on 16 vCPUs (AMD EPYC).", "r²SCAN single point with density of states (14 atoms, 126 k-points, 1,008-point k-mesh for the density of states, spin-polarised): 57 s on 16 vCPUs (AMD EPYC).", "r²SCAN+SOC single point with density of states, 2 runs (14 atoms, 126 k-points, 1,008-point k-mesh for the density of states): 2.1 to 2.7 min each on 16 vCPUs (AMD EPYC).", "r²SCAN+SOC single point with density of states (14 atoms, 126 k-points, 1,008-point k-mesh for the density of states): 24 min on 32 vCPUs (AMD EPYC).", "Together these used 18 vCPU-hours."]}}